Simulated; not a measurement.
{"series": "The ions of Si(NiPr2)X3, in the gas", "what_changes": "the ligand X", "about": "These values are gathered from the members' own records, and the series may have further members that aren't given here. A pair of members is compared in the methods that have both. The methods disagree on it if two put it in opposite orders, each by more than any stated margin, and it's otherwise too close to tell if one is within that margin. Signs are counted likewise. A percentage is null where the mean size is within the margin. Agreement between methods doesn't show that they're right.", "quantities": [{"quantity": "the vertical ionisation energy, in eV", "methods_and_checks": ["Single points in PySCF, in a triple-zeta basis with diffuse functions (quadruple zeta for CCSD(T)), on ωB97X-D3(BJ) structures, with a shared spin–orbit shift and, unless the value is vertical, zero-point energy. A member may never have been made. The check that follows covers only the members that are marked as within it. On 58 measured vertical ionisation energies of main-group molecules (all closed-shell, and mostly halides, hydrides and organics), ωB97M-V is off by a mean of 0.14 eV (1.3%), which passes the limit of 3% that was set beforehand, as do its trends."], "members": [{"member": "SiH3(NiPr2) (X = H)", "ωB97M-V": 8.07, "PBE0-D3(BJ)": 7.85, "r²SCAN-D4": 7.75, "B2GP-PLYP-D3(BJ)": 8.03, "CCSD(T)": 8.13}, {"member": "SiMe3(NiPr2) (X = Me)", "ωB97M-V": 7.67, "PBE0-D3(BJ)": 7.42, "r²SCAN-D4": 7.31, "B2GP-PLYP-D3(BJ)": 7.63}, {"member": "SiF3(NiPr2) (X = F)", "ωB97M-V": 9.0, "PBE0-D3(BJ)": 8.81, "r²SCAN-D4": 8.65, "B2GP-PLYP-D3(BJ)": 8.99}, {"member": "SiCl3(NiPr2) (X = Cl)", "ωB97M-V": 8.71, "PBE0-D3(BJ)": 8.5, "r²SCAN-D4": 8.35, "B2GP-PLYP-D3(BJ)": 8.69}], "agreement": {"margin": 0.05, "all methods": {"on_each_member's_sign": {"agree": 4, "disagree": 0}, "on_each_pair's_order": {"agree": 6, "disagree": 0}}, "PBE0-D3(BJ) against ωB97M-V": {"on_each_member's_sign": {"agree": 4, "disagree": 0}, "on_each_pair's_order": {"agree": 6, "disagree": 0}, "mean_difference": -0.218, "mean_absolute_difference_as_percent_of_the_mean_size": 2.6, "mean_absolute_difference_in_changes_between_members_as_percent_of_their_mean_size": 4.1}, "r²SCAN-D4 against ωB97M-V": {"on_each_member's_sign": {"agree": 4, "disagree": 0}, "on_each_pair's_order": {"agree": 6, "disagree": 0}, "mean_difference": -0.348, "mean_absolute_difference_as_percent_of_the_mean_size": 4.2, "mean_absolute_difference_in_changes_between_members_as_percent_of_their_mean_size": 2.8}, "B2GP-PLYP-D3(BJ) against ωB97M-V": {"on_each_member's_sign": {"agree": 4, "disagree": 0}, "on_each_pair's_order": {"agree": 6, "disagree": 0}, "mean_difference": -0.0275, "mean_absolute_difference_as_percent_of_the_mean_size": 0.3, "mean_absolute_difference_in_changes_between_members_as_percent_of_their_mean_size": 2.4}}}, {"quantity": "the adiabatic ionisation energy, in eV", "methods_and_checks": ["Single points in PySCF, in a triple-zeta basis with diffuse functions (quadruple zeta for CCSD(T)), on ωB97X-D3(BJ) structures, with a shared spin–orbit shift and, unless the value is vertical, zero-point energy. A member may never have been made. Each ion has the lowest form that any start reached. Other isomers weren't searched for, and may lie lower. The check that follows covers only the members that are marked as within it. On 34 measured adiabatic ionisation energies of main-group molecules (mostly small hydrides, halides and alkyls, and none of Ga, In, Sn or Zn), ωB97M-V is off by a mean of 0.16 eV (1.6%), which passes the limit of 3% that was set beforehand, as do its trends."], "members": [{"member": "SiH3(NiPr2) (X = H)", "ωB97M-V": 7.68, "PBE0-D3(BJ)": 7.5, "r²SCAN-D4": 7.4, "B2GP-PLYP-D3(BJ)": 7.63, "CCSD(T)": 7.73}, {"member": "SiMe3(NiPr2) (X = Me)", "ωB97M-V": 7.25, "PBE0-D3(BJ)": 7.05, "r²SCAN-D4": 6.95, "B2GP-PLYP-D3(BJ)": 7.22}, {"member": "SiF3(NiPr2) (X = F)", "ωB97M-V": 8.5, "PBE0-D3(BJ)": 8.32, "r²SCAN-D4": 8.17, "B2GP-PLYP-D3(BJ)": 8.47}, {"member": "SiCl3(NiPr2) (X = Cl)", "ωB97M-V": 8.23, "PBE0-D3(BJ)": 8.05, "r²SCAN-D4": 7.92, "B2GP-PLYP-D3(BJ)": 8.2}], "agreement": {"margin": 0.05, "all methods": {"on_each_member's_sign": {"agree": 4, "disagree": 0}, "on_each_pair's_order": {"agree": 6, "disagree": 0}}, "PBE0-D3(BJ) against ωB97M-V": {"on_each_member's_sign": {"agree": 4, "disagree": 0}, "on_each_pair's_order": {"agree": 6, "disagree": 0}, "mean_difference": -0.185, "mean_absolute_difference_as_percent_of_the_mean_size": 2.3, "mean_absolute_difference_in_changes_between_members_as_percent_of_their_mean_size": 1.4}, "r²SCAN-D4 against ωB97M-V": {"on_each_member's_sign": {"agree": 4, "disagree": 0}, "on_each_pair's_order": {"agree": 6, "disagree": 0}, "mean_difference": -0.305, "mean_absolute_difference_as_percent_of_the_mean_size": 3.9, "mean_absolute_difference_in_changes_between_members_as_percent_of_their_mean_size": 3.7}, "B2GP-PLYP-D3(BJ) against ωB97M-V": {"on_each_member's_sign": {"agree": 4, "disagree": 0}, "on_each_pair's_order": {"agree": 6, "disagree": 0}, "mean_difference": -0.035, "mean_absolute_difference_as_percent_of_the_mean_size": 0.4, "mean_absolute_difference_in_changes_between_members_as_percent_of_their_mean_size": 1.4}}}, {"quantity": "the peak of the total cross section for ionisation by electrons, in Å²", "methods_and_checks": ["The binary-encounter-Bethe (BEB) model, on PySCF's Hartree–Fock orbitals with its threshold moved to DFT's ionisation energy, or on G₀W₀'s levels from ωB97X-D3(BJ). Both have core potentials beyond Ne. On 13 measured peak cross sections of main-group molecules (etchants, CO2 and halides of Si, Ga, Ge and Sn), BEB on Hartree–Fock's levels is off by a mean of 1.54 Å² (20.6%), and it misses the limits that were set beforehand (20% in values, 50% in their differences, and 85% of those with the right sign). On those 13, BEB on G₀W₀'s levels is off by 22.7%, and misses the limits too. On 7 more (alcohols, oxides of nitrogen and C2H2), which are too few to judge, the two are off by 12.5% and 20.6%, or 16.1% and 19.5% with a rough value for SiMe4."], "members": [{"member": "SiH3(NiPr2) (X = H)", "BEB on Hartree–Fock's levels": 21.9, "BEB on G₀W₀'s levels": 24.4}, {"member": "SiMe3(NiPr2) (X = Me)", "BEB on Hartree–Fock's levels": 29.8, "BEB on G₀W₀'s levels": 33.6}, {"member": "SiF3(NiPr2) (X = F)", "BEB on Hartree–Fock's levels": 21.4, "BEB on G₀W₀'s levels": 24.2}, {"member": "SiCl3(NiPr2) (X = Cl)", "BEB on Hartree–Fock's levels": 28.6, "BEB on G₀W₀'s levels": 32.3}], "agreement": {"BEB on G₀W₀'s levels against BEB on Hartree–Fock's levels": {"on_each_member's_sign": {"agree": 4, "disagree": 0}, "on_each_pair's_order": {"agree": 6, "disagree": 0}, "mean_difference": 3.2, "mean_absolute_difference_as_percent_of_the_mean_size": 12.6, "mean_absolute_difference_in_changes_between_members_as_percent_of_their_mean_size": 15.0}}}, {"quantity": "the mean static electronic polarisability, in Å³", "methods_and_checks": ["ωB97M-V without its VV10 term, in PySCF, with all electrons in x2c-TZVPPall and diffuse functions. The polarisability is the electronic part alone, from the dipole in small static fields. The check that follows covers only the members that are marked as within it. On 16 measured polarisabilities (of hydrides, halides, three metallocenes and OsO4), ωB97M-V is off by a mean of 0.31 Å³ (3.6%), which passes the limit of 6% that was set beforehand, as do its trends."], "members": [{"member": "SiH3(NiPr2) (X = H)", "ωB97M-V": 16.4}, {"member": "SiMe3(NiPr2) (X = Me)", "ωB97M-V": 21.5}, {"member": "SiF3(NiPr2) (X = F)", "ωB97M-V": 15.3}, {"member": "SiCl3(NiPr2) (X = Cl)", "ωB97M-V": 21.3}]}]}